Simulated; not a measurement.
{"material": "amorphous Si₂₁Ge₁₅Te₅₆Se₈", "nominal_atomic_percent": {"Ge": 15.0, "Se": 8.0, "Si": 21.0, "Te": 56.0}, "how_its_cells_were_made": "A learned potential (a NEP) cooled 6 melts of about 100 atoms (starting temperature 1200 K) at 0.7 K/ps, under 0.3 GPa, and another, PET-MAD, annealed them. VASP, in r²SCAN+rVV10 without spin, then relaxed each glass's atoms and volume at 0 K. The melts were cooled under a load, which was chosen to bring six trial glasses near their measured densities. So fast a quench leaves more disorder than a real glass has, and the composition may really crystallise or unmix.", "cell": "Number 4 of 6. One cell's values scatter about the glass's.", "atoms_in_the_cell": {"Ge": 15, "Se": 8, "Si": 21, "Te": 56}, "structure": {"method": "A learned potential's quench, last relaxed in r²SCAN+rVV10 by our DFT code.", "cubic_cell_side_angstrom": 15.062, "positions_angstrom": {"Ge": [[14.39, 0.42, 10.05], [10.92, 9.46, 5.44], [9.23, 0.94, 12.98], [1.39, 12.34, 9.93], [6.02, 8.97, 1.24], [6.77, 7.19, 8.83], [1.7, 10.72, 4.34], [2.67, 4.53, 14.53], [6.54, 5.38, 1.46], [14.18, 12.08, 5.38], [1.12, 5.71, 5.58], [9.32, 2.11, 1.26], [14.36, 10.37, 7.26], [14.5, 14.41, 7.81], [11.4, 10.31, 0.59]], "Se": [[4.37, 1.54, 6.56], [6.46, 13.42, 1.49], [7.68, 1.74, 14.68], [1.57, 13.33, 7.75], [2.95, 12.48, 0.19], [10.77, 5.3, 13.95], [2.83, 14.16, 4.23], [5.96, 1.47, 3.45]], "Si": [[12.54, 8.5, 12.15], [3.88, 1.14, 4.35], [6.21, 4.83, 8.29], [11.27, 14.63, 0.93], [14.98, 10.43, 9.64], [6.32, 2.21, 5.59], [3.72, 4.4, 11.01], [10.77, 1.37, 9.63], [6.23, 0.9, 9.8], [7.8, 10.72, 7.55], [2.52, 2.41, 11.21], [5.11, 12.93, 14.75], [12.91, 6.48, 6.63], [7.0, 3.13, 9.82], [8.03, 12.23, 0.34], [7.38, 14.69, 8.17], [3.35, 9.4, 9.72], [13.08, 5.61, 14.09], [2.99, 10.42, 1.26], [0.98, 0.45, 3.88], [9.94, 7.22, 14.84]], "Te": [[6.02, 4.02, 11.96], [0.03, 0.37, 1.54], [5.28, 8.13, 10.75], [4.75, 14.98, 13.35], [8.64, 10.44, 9.92], [9.98, 13.35, 14.14], [13.82, 4.58, 11.91], [10.65, 5.36, 6.8], [0.62, 10.04, 1.97], [0.63, 14.0, 11.76], [11.64, 1.91, 0.03], [12.56, 10.63, 3.82], [3.67, 11.61, 10.86], [13.39, 13.28, 1.22], [7.38, 7.03, 14.57], [9.5, 14.16, 9.48], [2.14, 2.66, 3.4], [9.04, 10.57, 1.85], [1.71, 2.2, 13.62], [14.05, 4.39, 1.01], [1.24, 8.49, 6.08], [1.24, 6.0, 1.15], [12.15, 2.27, 7.87], [3.7, 4.96, 8.54], [8.43, 1.23, 6.54], [7.07, 14.57, 11.81], [9.07, 7.72, 9.97], [5.56, 7.07, 3.11], [12.2, 8.82, 7.68], [0.61, 2.6, 9.56], [6.56, 11.2, 13.59], [4.31, 10.51, 3.43], [4.89, 3.58, 0.48], [14.19, 0.72, 5.57], [6.66, 4.72, 5.8], [11.35, 7.82, 1.72], [3.72, 8.59, 14.79], [12.56, 12.69, 7.56], [3.74, 0.61, 9.88], [13.95, 6.78, 4.38], [3.42, 9.87, 7.27], [9.32, 11.51, 5.74], [12.25, 0.49, 11.5], [9.38, 3.25, 10.7], [13.0, 10.79, 11.19], [6.93, 8.56, 6.61], [12.28, 6.48, 10.59], [6.06, 12.62, 7.53], [2.71, 6.12, 12.5], [10.26, 9.22, 13.23], [1.13, 8.35, 10.35], [8.66, 4.24, 2.6], [10.12, 7.07, 4.65], [14.1, 7.95, 14.01], [14.77, 5.43, 7.86], [9.74, 0.06, 2.87]]}}, "density": {"method": "The volume that VASP's r²SCAN+rVV10 gave after the learned potential's quench.", "known_error": "It was about 4% under the measured density in 32 chalcogenide glasses and films.", "g_per_cm3": 4.6}, "thermal_conductivity": {"method": "Calculated by the harmonic theory of Allen and Feldman, in r²SCAN+rVV10 without spin, by our plane-wave PAW DFT code. That relaxed the cell's atoms again at its volume, to 0.003 eV/Å, and found its force constants by perturbation theory, at 300 eV and Γ. They were interpolated to 4×4×4 wavevectors, with the long-ranged forces of the Born charges. A mode's diffusivity sums its couplings to the others by the heat flux, and we gave that sum's delta function a Gaussian's standard deviation of 0.34 meV, which is four spacings of the lower half of the modes. The modes have Bose–Einstein statistics, and the structure is frozen at every temperature. Anharmonicity, the long free paths of sound waves, any electrons' heat and a film's interfaces are left out.", "known_error": "It usually reads low, and it failed its check on changes. For about 35 chalcogenide glasses and films at room temperature, it gave a median of about 0.75 of the measured value, and 0.6 to 1.15 for eight in ten. Most bulk selenides read about 0.7, as did Ge₂Sb₂Te₅, the best-measured film, while one laboratory's films and two Te-rich glasses mostly read high. It followed the changes among bulk Ge–Ga–Se glasses, but among like tellurides it did worse than assuming none. Other temperatures are unchecked, and many such glasses soften or crystallise below 600 K.", "at_300_k_w_per_m_k": 0.113, "along_x_y_and_z_at_300_k_w_per_m_k": [0.135, 0.108, 0.0951], "by_temperature_w_per_m_k": {"100 K": 0.105, "150 K": 0.109, "200 K": 0.111, "250 K": 0.112, "300 K": 0.113, "400 K": 0.113, "500 K": 0.113, "600 K": 0.114}}, "dielectric_response": {"method": "Perturbation theory in r²SCAN+rVV10 by our DFT code, on one shifted k-point, with the ions' part from the harmonic modes at Γ. One soft mode can dominate that part in a cell.", "known_error": "These weren't checked against measurements, and defect levels in a quenched cell's gap can inflate them. In 99 chalcogenide cells the electronic constant was a median 6% above that of a method in VASP, and the static one 9%.", "electronic_dielectric_constant": 9.65, "static_dielectric_constant": 14.9, "mean_born_charges_e": {"Ge": 1.94, "Se": -1.53, "Si": 1.92, "Te": -1.02}}, "run_times": ["r²SCAN+rVV10 relaxation, perturbation theory with a field and Allen–Feldman sums in our DFT code (100 atoms): 2,438 s on 16 vCPUs (AMD EPYC)."]}